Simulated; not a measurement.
{"kind": "a ferroelectric domain wall in a random alloy", "material": "Zn₀.₆₆₇Mg₀.₃₃₃O", "phase": "wurtzite (P6₃mc), whose non-polar parent has flat hexagonal layers. That phase is assumed, and needn't be the stable one, nor switch in practice", "condition": "on its own relaxed lattice", "wall": "180° wall on (11-20), the armchair inversion boundary", "method": "Plane-wave PAW DFT at 0 K, with no applied field and no zero-point energy, in the DFT code, whose builds are named with the runs below. The main method is r²SCAN+rVV10, on whose forces the structures were relaxed. The periodic cell has 240 sites and two walls, and is 24 Å long. It holds one random arrangement (number 1), with the guests spread evenly over the planes, and its lattice is the single domain's, relaxed in the host's shape. The wall's energy is the mean of four walls, from two cells in which the domains have changed places, so that the alloy's local preference for either domain cancels. One wall was then put at four places, 1.6 Å apart, which climbing elastic bands join, with the wall held flat, so that all the rows of atoms in one plane reverse together. A wall that moves row by row meets lower barriers. The learned potential PET-MAD proposed starts and steps. It relaxed 6 shaken copies of each single domain, 11 of each place of the wall and several starting paths for each band, and DFT tried the lowest. A copy of a single domain in which a row had reversed wasn't counted, though in a rich alloy one can be lower. The values in r²SCAN, PBEsol, LDA and HSE06 are single points on the main method's structures, stretched as each one's lattice of the pure host is, which tend to agree better than separate relaxations would. In a rich alloy the pure host's stretch leaves the other methods under stress. The DFT code's energies are on a shifted 2×2×1 k-mesh, at a cutoff of 540 eV (510 in HSE06). Its search for lower electronic states was on for each of those points, which were closed shells, without spin.", "numerical_checks": "One arrangement in a small cell is only a sample. Along one series of AlScN the wall's energy strayed from a smooth trend by up to about 20%. Barriers hold only for the cell that is named, since in AlN eight lone defects' effects on one changed by 100% of their mean size, on average, in a cell of twice the area.", "series": ["The 180° wall on (11-20), the armchair inversion boundary, in ZnO alloyed with Mg, in arrangement 1, changing the share of its Zn that is replaced", "The 180° wall on (11-20), the armchair inversion boundary, in ZnO with about 33% of its Zn replaced, in arrangement 1, changing the guests"], "lab_check": "No measured barrier or binding energy was found, nor any directly measured wall energy, so those are unchecked. The main method met five of six marks on walls' structure and gap, which were set beforehand. At GaN's (10-10) wall one domain's Ga layers lie 7.5 pm along c from the other's N layers, against a measured 8 ± 1 (7% less), and the wall expands by 4.7 pm, against 0 ± 4, which is the miss (1.7% of the planes' spacing; Labat et al., doi:10.1021/acsnano.5b03857). That plane is lower than (11-20), as is seen. The gap there is unchanged within 0.4%, where luminescence suggests a fall of 0.55% (arXiv:1607.04036). That met its mark only barely, so small changes of a gap shouldn't be trusted. In GaN with 31% Sc, the steps between facing columns are 2% larger for the metals, and 15% smaller for N, than those imaged in a film that its authors modelled at that share (arXiv:2312.08645).", "wall_energy_mJ_per_m2": {"r²SCAN+rVV10": 196, "r²SCAN": 179, "PBEsol": 175, "LDA": 199, "HSE06": 159}, "mean_barrier_of_the_three_steps_in_both_directions_mJ_per_m2": {"r²SCAN+rVV10": 119, "r²SCAN": 119, "PBEsol": 114, "LDA": 126, "HSE06": 120}, "agreement": "The methods agree on the sign of the wall's energy, and span 20% of the largest value. The methods agree on the sign of the mean barrier to one step of the wall, and span 10% of the largest value.", "frame": "The wall lies in the xy plane, with the domain A above it and B below, and a step moves it upwards, so that B grows. From the non-polar parent, A's cations are shifted against its anions towards +x, and B's towards −x, and at a 90° wall both towards +z as well. A row is a line of atoms along x.", "steps": [{"band": 1, "cations_in_the_rows_that_reverse": {"Zn": 6, "Mg": 2}, "barrier_upwards_and_downwards_eV": {"r²SCAN+rVV10": [0.8, 0.834], "r²SCAN": [0.8, 0.835], "PBEsol": [0.767, 0.804], "LDA": [0.835, 0.875], "HSE06": [0.813, 0.851]}}, {"band": 2, "cations_in_the_rows_that_reverse": {"Mg": 3, "Zn": 5}, "barrier_upwards_and_downwards_eV": {"r²SCAN+rVV10": [0.809, 0.756], "r²SCAN": [0.813, 0.76], "PBEsol": [0.769, 0.711], "LDA": [0.83, 0.773], "HSE06": [0.84, 0.783]}}, {"band": 3, "cations_in_the_rows_that_reverse": {"Zn": 5, "Mg": 3}, "barrier_upwards_and_downwards_eV": {"r²SCAN+rVV10": [0.985, 0.987], "r²SCAN": [0.982, 0.984], "PBEsol": [0.948, 0.948], "LDA": [1.028, 1.028], "HSE06": [0.983, 0.987]}}], "in_r²SCAN+rVV10": {"lattice_Å": {"a": 3.239, "c": 5.158}, "shift_between_the_domains_as_a_share_of_the_pure_host's": 0.964, "wall's_area_in_the_cell_Å2": 115.7, "pure_host's_wall_energy_mJ_per_m2": 213, "bonds_and_charges": {"about": "An ion's neighbours are the counter-ions within 1.27 times the mean of its three shortest bonds.", "in_a_single_domain": {"Zn": {"ions_by_number_of_neighbours": {"4": 80}, "shortest_mean_longest_bond_Å": [1.956, 1.971, 1.986], "least_and_most_Bader_charge": [1.27, 1.29]}, "O": {"least_and_most_Bader_charge": [-1.71, -1.29]}, "Mg": {"ions_by_number_of_neighbours": {"4": 40}, "shortest_mean_longest_bond_Å": [1.949, 1.961, 1.975], "least_and_most_Bader_charge": [1.73, 1.74]}}, "within_2.9_Å_of_the_walls": {"Zn": {"ions_by_number_of_neighbours": {"4": 43}, "shortest_mean_longest_bond_Å": [1.929, 1.971, 2.049], "least_and_most_Bader_charge": [1.26, 1.29]}, "O": {"least_and_most_Bader_charge": [-1.63, -1.29]}, "Mg": {"ions_by_number_of_neighbours": {"4": 21}, "shortest_mean_longest_bond_Å": [1.927, 1.958, 2.007], "least_and_most_Bader_charge": [1.73, 1.74]}}}}, "gap_on_the_k-mesh,_which_misses_Γ,_in_a_single_domain_and_with_the_walls_eV": {"r²SCAN+rVV10": [2.55, 2.57], "HSE06": [3.78, 3.8]}, "structure_in_r²SCAN+rVV10": {"about": "The atoms within 2.9 Å of the plane where the domains were joined, in Å.", "cell": [[10.316, 0.0, 0.0], [0.0, 11.219, 0.0], [0.006, 2.807, 24.432]], "atoms": ["Zn -0.431 4.597 -2.446", "Zn 2.165 6.455 -2.478", "O 0.184 6.456 -2.476", "O 2.776 4.585 -2.473", "Mg -0.436 10.195 -2.482", "Zn 2.150 0.847 -2.450", "O 0.175 0.837 -2.454", "O 2.761 10.192 -2.471", "Mg 4.745 4.583 -2.444", "Zn 7.306 6.453 -2.436", "O 5.328 6.452 -2.462", "O 7.908 4.583 -2.468", "Mg 4.730 10.211 -2.456", "Zn 7.306 0.838 -2.477", "O 5.331 0.844 -2.460", "O 7.919 10.190 -2.459", "Zn -0.413 1.803 -0.862", "Zn 2.194 3.625 -0.879", "O 0.168 3.646 -0.851", "O 2.792 1.782 -0.861", "Zn -0.374 7.400 -0.865", "Zn 2.164 9.255 -0.870", "O 0.119 9.273 -0.862", "O 2.730 7.402 -0.859", "Mg 4.793 1.800 -0.852", "Zn 7.339 3.649 -0.855", "O 5.305 3.658 -0.839", "O 7.855 1.781 -0.847", "Zn 4.775 7.421 -0.856", "Mg 7.350 9.237 -0.851", "O 5.356 9.268 -0.868", "O 7.908 7.384 -0.841", "Mg 0.212 10.210 0.850", "Zn 2.824 0.809 0.846", "O -0.374 0.841 0.856", "O 2.207 10.198 0.859", "Zn 0.230 4.597 0.871", "Zn 2.778 6.451 0.862", "O -0.318 6.449 0.858", "O 2.268 4.577 0.848", "Zn 5.416 10.203 0.868", "Mg 7.950 0.844 0.870", "O 4.871 0.844 0.859", "O 7.458 10.190 0.851", "Mg 5.372 4.607 0.864", "Zn 7.961 6.425 0.872", "O 4.814 6.459 0.852", "O 7.373 4.583 0.879", "Zn 0.265 7.407 2.462", "Mg 2.847 9.267 2.446", "O -0.360 9.268 2.464", "O 2.243 7.403 2.474", "Zn 0.261 1.777 2.447", "Zn 2.838 3.630 2.466", "O -0.353 3.641 2.465", "O 2.244 1.758 2.456", "Zn 5.422 7.380 2.456", "Mg 7.987 9.240 2.456", "O 4.816 9.261 2.470", "O 7.399 7.380 2.483", "Mg 5.393 1.771 2.496", "Zn 7.984 3.626 2.476", "O 4.811 3.634 2.461", "O 7.355 1.771 2.477"]}, "run_times": ["r²SCAN+rVV10 relaxation of the unit cell, with starts or steps proposed by the learned potential PET-MAD, and its Berry phases (4 atoms): 22 s on 8 vCPUs (AMD EPYC).", "r²SCAN+rVV10 relaxations and elastic bands of a clean wall in the DFT code, with starts or steps proposed by the learned potential PET-MAD (60 atoms): 844 s on 8 vCPUs (AMD EPYC).", "r²SCAN+rVV10 single points, with a search for lower electronic states (60 atoms): 84 s on 8 vCPUs (AMD EPYC).", "r²SCAN+rVV10 relaxations of the alloy's two single domains, in the DFT code, with starts or steps proposed by the learned potential PET-MAD (240 atoms): 434 s on 16 vCPUs (Intel Xeon).", "r²SCAN+rVV10 relaxations of the alloy with the wall at one place, in the DFT code, with starts or steps proposed by the learned potential PET-MAD, 5 runs (240 atoms): 211 to 363 s each on 16 vCPUs (AMD EPYC, Intel Xeon).", "r²SCAN+rVV10 elastic bands of one step of the wall, in the DFT code, with starts or steps proposed by the learned potential PET-MAD, 3 runs (240 atoms): 1,585 to 2,624 s each on 16 vCPUs (AMD EPYC, Intel Xeon 6975P-C).", "r²SCAN+rVV10 single points, with a search for lower electronic states (240 atoms): 2,725 s on 16 vCPUs (Intel Xeon Platinum 8259CL).", "r²SCAN relaxation of the unit cell, with starts or steps proposed by the learned potential PET-MAD, and its Berry phases (4 atoms): 23 s on 8 vCPUs (AMD EPYC).", "r²SCAN single points, with a search for lower electronic states (240 atoms): 1,423 s on 16 vCPUs (Intel Xeon Platinum 8488C).", "PBEsol relaxation of the unit cell, with starts or steps proposed by the learned potential PET-MAD, and its Berry phases (4 atoms): 19 s on 8 vCPUs (AMD EPYC).", "PBEsol single points, with a search for lower electronic states (240 atoms): 1,170 s on 16 vCPUs (Intel Xeon).", "LDA relaxation of the unit cell, with starts or steps proposed by the learned potential PET-MAD, and its Berry phases (4 atoms): 22 s on 8 vCPUs (AMD EPYC).", "LDA single points, with a search for lower electronic states (240 atoms): 1,518 s on 16 vCPUs (Intel Xeon).", "HSE06 relaxation of the unit cell, with starts or steps proposed by the learned potential PET-MAD (4 atoms): 25 s on 8 vCPUs (AMD EPYC).", "HSE06 single points, with a search for lower electronic states (240 atoms): 289 s on one H100."]}